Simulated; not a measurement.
{"material": "amorphous Ta₇₆Ba₂₄ oxide", "family": "optical oxide films and glasses", "design": {"base": "Ta", "second": "Ba", "second_percent": 24, "third": null, "third_percent": 0, "fourth": null, "fourth_percent": 0}, "nominal_atomic_percent": {"Ba": 7.64, "O": 68.15, "Ta": 24.2}, "method": "The learned potential PET-MAD-S 1.6 cooled 6 melts of about 99 atoms (starting temperature 4200 to 4400 K) at 92 to 97 K/ps, with its pressure corrected to DFT's, to 45% of their starting temperature, and then to 300 K in a few ps. r²SCAN+rVV10 then relaxed each glass's atoms and volume at 0 K. Springs kept the hot anions from pairing. So fast a quench leaves more disorder than a real glass has, and the composition may really crystallise or unmix. VASP then calculated the cells in r²SCAN+rVV10 at one k-point, without spin. A cell counts as relaxed if no force is over 0.15 eV/Å. A learned potential proposes how the ions follow a strain or a field, and directions in which it slides are pinned. That can leave one cell's modulus a fifth too high. The moduli are Voigt's averages, an upper bound. Neighbours are counted within 1.32 times the cation's usual distance to its three nearest anions, and their means are over the cations. The mean bond length averages each kind of bond's median. The formation energy is from the elements' crystals and molecules, whose runs had their own cutoff and k-meshes, with no correction. The electrons' responses are plain r²SCAN's. The spectrum is of independent electrons on a finer mesh, with the empty bands raised by HSE06's shift. Tauc's line is fitted where α is 30,000 to 200,000 per cm, and no gap is given where it ends well below the cells' lowest transitions. The index is at 633 nm, from ε∞ in a finite field, with that spectrum's dispersion.", "check_against_measurements": {"summary": "Against measurements on dense films and bulk glasses of oxides and oxynitrides, this method's mean error, and its root-mean-square error in a change, were: density 1% low and 5% (45 cases); Young's modulus 18% low and 21% (29 cases); index 1% high and 3% (34 cases); dielectric constant κ 3% low and 37% (76 cases); Tauc gap 13% low and 23% (31 cases, and 1 with no value). Over amorphous materials of all sorts, they were 1% high and 2% for 50 bond lengths, and 1% high and 13% for 53 coordination numbers. No formation energy or thermal conductivity was compared.", "properties": {"density": {"bar": "met", "least_change_taken_as_resolved": "12%"}, "Young's modulus": {"bar": "missed, with an error in a change of 21% (23% among films), against a bar of 11% and 64% for predicting no change", "least_change_taken_as_resolved": "26%"}, "refractive index": {"bar": "missed, with an error in a change of 4.1% among films, against a bar of 3.5% and 19% for predicting no change", "least_change_taken_as_resolved": "7%"}, "dielectric constant κ": {"bar": "missed, with an error in a change of 37% (45% among films), against a bar of 15% and 90% for predicting no change", "least_change_taken_as_resolved": "57%"}, "Tauc gap": {"bar": "missed, with an error in a change of 23%, against a bar of 9% and 39% for predicting no change", "least_change_taken_as_resolved": "26%"}, "mean bond length": {"bar": "missed, with an error in a change of 2.7% among films, against a bar of 2% and 22% for predicting no change", "least_change_taken_as_resolved": "4%"}, "mean coordination number": {"bar": "missed, with an error in a change of 13% (15% among films), against a bar of 10% and 69% for predicting no change", "least_change_taken_as_resolved": "17%"}}}, "density_g_per_cm3": {"mean": 7.113, "standard_error": 0.109, "cells": 6}, "youngs_modulus_gpa": {"mean": 65.299, "standard_error": 2.34, "cells": 6}, "refractive_index": {"mean": 2.004, "standard_error": 0.022, "cells": 4}, "static_dielectric_constant": {"mean": 18.861, "standard_error": 1.683, "cells": 4}, "tauc_gap_ev": {"mean": 4.819, "standard_error": 0.121, "cells": 4}, "mean_coordination": {"mean": 6.232, "standard_error": 0.077, "cells": 6}, "mean_bond_length_angstrom": {"mean": 2.235, "standard_error": 0.006, "cells": 6}, "formation_energy_ev_per_atom": {"mean": -3.147, "standard_error": 0.005, "cells": 6}, "reuss_lower_bound_on_youngs_modulus_gpa": 50.296, "neighbours": {"Ba": {"O": {"number": 8.174, "median_distance_angstrom": 2.812}}, "O": {"Ba": {"number": 0.926, "median_distance_angstrom": 2.812}, "Ta": {"number": 1.99, "median_distance_angstrom": 1.966}}, "Ta": {"O": {"number": 5.611, "median_distance_angstrom": 1.966}}}, "spectrum": {"note": "Near and below the gap it includes the defect states that so fast a quench leaves.", "photon_energy_ev": [3.8, 4.3, 4.8, 5.3, 5.8, 6.3, 6.8, 7.3, 7.8], "epsilon_2": [0.0, 0.0, 0.044, 0.567, 2.134, 3.597, 4.633, 4.684, 4.597]}, "notes_on_the_results": {"remarks": ["HSE06's highest filled and lowest empty levels at Γ, which may be a defect's, lie 4.71, 4.49, 4.98, 4.92 eV apart in the cells. It puts the six levels on each side of the gap 1.05 eV further apart, on average, than r²SCAN does.", "Tauc's line is fitted to the cells' mean r²SCAN spectrum of independent electrons, raised by that much, where α is 30,000 to 200,000 cm⁻¹. α first reaches 10,000 cm⁻¹ at 4.95 eV and 100,000 cm⁻¹ at 5.45 eV.", "The cells' own indices are 2.007, 2.055, 1.945, 2.007, and those cells' mean density is 7.149 g/cm³."]}, "run_times": ["melt and quench on the learned potential PET-MAD-S 1.6 (with VASP's single points, to correct its pressure), 6 runs (98 to 100 atoms): 6,971 to 7,671 s each on 4 vCPUs (AMD EPYC).", "r²SCAN+rVV10 relaxation in VASP, 6 runs (98 to 100 atoms): 942 to 3,714 s each on 16 vCPUs (AMD EPYC).", "r²SCAN response to a field in VASP, 4 runs (98 to 100 atoms): 1,897 to 3,795 s each on 16 vCPUs (AMD EPYC, Intel Xeon).", "r²SCAN+rVV10 force constants in VASP, 4 runs (98 to 100 atoms): 698 to 1,055 s each on 16 vCPUs (AMD EPYC, Intel Xeon).", "r²SCAN+rVV10 elastic constants in VASP, 6 runs (98 to 100 atoms): 1,018 to 1,855 s each on 16 vCPUs (AMD EPYC, Intel Xeon).", "HSE06 levels in VASP, 4 runs (98 to 100 atoms): 293 to 529 s each on 16 vCPUs (AMD EPYC, Intel Xeon).", "r²SCAN optical spectrum in VASP, 4 runs (98 to 100 atoms): 660 to 1,357 s each on 16 vCPUs (AMD EPYC, Intel Xeon)."]}